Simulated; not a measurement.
{"formula": "ThSbSe", "space_group": "P4/nmm", "property": "Mössbauer parameters", "of": {"nucleus": "121Sb"}, "method": {"name": "r²SCAN+rVV10", "program": "dft", "known_error": "In our tests its isomer shifts missed 16 measured ones by 0.5 mm/s on average, and its quadrupole couplings missed 83 measured ones of various elements, three of them Sb's, by 10% in the median."}, "notes": ["The parameters are for atoms at rest. Velocities are for the γ ray of 37.13 keV. The coupling is eQVzz, for the ground level's tabulated quadrupole moment Q of −543 mb (Stone, IAEA, INDC(NDS)-0833, 2021).", "The isomer shift is against InSb, from the density at the nucleus by a straight line that is fitted to the measured shifts of 16 sites. In our tests that line put InSb itself at +0.47 mm/s, and not at zero. How well it ranks similar crystals hasn't been tested.", "Spin–orbit coupling is left out, which can move the gradients at and beside Th and Sb. In our tests it moved some heavy elements' by next to nothing, and Bi's in Bi₂Se₃ by over half."], "structure": {"origin_choice": 2, "cell": {"a": 4.266, "c": 8.758}, "sites": [["Th", "2c", 0.25, 0.25, 0.2865], ["Sb", "2a", 0.75, 0.25, 0], ["Se", "2c", 0.25, 0.25, 0.6321]], "relaxed_in": "r²SCAN+rVV10", "starting_structure": "a calculated one from the Materials Project"}, "values": {"sites": {"Sb": {"isomer_shift_mm_per_s": -0.52, "quadrupole_coupling_mm_per_s": 11.81, "Vzz_1e21_V_per_m2": -26.9, "asymmetry": 0, "Vzz_axis": "along c"}}}, "ground_state": {"method": "r²SCAN+rVV10", "program": "dft", "energy_above_hull_meV_per_atom": 26, "magnetic_order": "none"}, "notes_on_the_results": {"notes": ["By Löwdin's projections, Sb's valence shell holds 1.60 s and 3.40 p electrons, of which the p orbital along the axis of Vzz holds 1.31 electrons, and the two across it 1.05 each on average. These counts move charge from anions to cations, so they compare only between sites with like neighbours, and to about 0.03 electron. In our tests such counts followed large changes of a gradient, but not always those of about 10%. In a few test crystals an s electron was worth about −19 mm/s of shift, and a p electron +1."]}, "run_times": {"this_property": ["r²SCAN+rVV10 single point with electric field gradients (6 atoms, 2,400 k-points): 14 s on 16 vCPUs (AMD EPYC).", "r²SCAN+rVV10 single point with electric field gradients (6 atoms, 1,152 k-points): 18 s on 4 vCPUs (AMD EPYC).", "r²SCAN+rVV10 single point (6 atoms, 512 k-points): 17 s on 4 vCPUs (AMD EPYC).", "Together these used 6.1 vCPU-minutes."]}}